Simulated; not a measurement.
{"formula": "Sb4O5F2", "space_group": "P2_1", "property": "Mössbauer parameters", "of": {"nucleus": "121Sb"}, "method": {"name": "r²SCAN+rVV10", "program": "dft", "known_error": "In our tests its isomer shifts missed 16 measured ones by 0.5 mm/s on average, and its quadrupole couplings missed 83 measured ones of various elements, three of them Sb's, by 10% in the median."}, "notes": ["The parameters are for atoms at rest. Velocities are for the γ ray of 37.13 keV. The coupling is eQVzz, for the ground level's tabulated quadrupole moment Q of −543 mb (Stone, IAEA, INDC(NDS)-0833, 2021). A site's number counts its element's sites in the structure's order.", "The isomer shift is against InSb, from the density at the nucleus by a straight line that is fitted to the measured shifts of 16 sites. In our tests that line put InSb itself at +0.47 mm/s, and not at zero. How well it ranks similar crystals hasn't been tested.", "Spin–orbit coupling is left out, which can move the gradients at and beside Sb. In our tests it moved some heavy elements' by next to nothing, and Bi's in Bi₂Se₃ by over half.", "The remaining notes are on the crystal's structure and ground state.", "The gap in r²SCAN+rVV10 is typically 20 to 30% too narrow, by our tests."], "structure": {"cell": {"a": 10.853, "b": 5.337, "c": 13.802, "beta": 104.71}, "sites": [["Sb", "2a", 0.0717, 0.0138, 0.2037], ["Sb", "2a", 0.0796, 1, 0.9326], ["Sb", "2a", 0.1825, 0.6791, 0.6625], ["Sb", "2a", 0.2469, 0.5976, 0.4078], ["Sb", "2a", 0.309, 0.585, 0.1305], ["Sb", "2a", 0.3401, 0.1809, 0.8221], ["Sb", "2a", 0.3827, 0.0943, 0.5403], ["Sb", "2a", 0.4246, 0.0958, 0.2745], ["O", "2a", 0.033, 0.8038, 0.0802], ["O", "2a", 0.0778, 0.3063, 0.1184], ["O", "2a", 0.2651, 0.9132, 0.1978], ["O", "2a", 0.2608, 0.7367, 0.5481], ["O", "2a", 0.274, 0.3627, 0.6974], ["O", "2a", 0.3132, 0.4104, 0.2576], ["O", "2a", 0.3228, 0.8618, 0.751], ["O", "2a", 0.3475, 0.9214, 0.4051], ["O", "2a", 0.4085, 0.4142, 0.4628], ["O", "2a", 0.4824, 0.7301, 0.1898], ["F", "2a", 0.0752, 0.0874, 0.787], ["F", "2a", 0.1297, 0.6002, 0.8466], ["F", "2a", 0.1978, 0.2266, 0.4891], ["F", "2a", 0.4247, 0.2283, 0.128]], "relaxed_in": "r²SCAN+rVV10", "starting_structure": "a calculated one from the Alexandria database"}, "values": {"sites": {"Sb1": {"isomer_shift_mm_per_s": -4.04, "quadrupole_coupling_mm_per_s": 18.38, "Vzz_1e21_V_per_m2": -41.9, "asymmetry": 0.41, "Vzz_axis": "at 44° to its shortest bond (to O)"}, "Sb2": {"isomer_shift_mm_per_s": -4.69, "quadrupole_coupling_mm_per_s": 19.11, "Vzz_1e21_V_per_m2": -43.6, "asymmetry": 0.48, "Vzz_axis": "at 33° to its shortest bond (to O)"}, "Sb3": {"isomer_shift_mm_per_s": -2.87, "quadrupole_coupling_mm_per_s": 16.52, "Vzz_1e21_V_per_m2": -37.7, "asymmetry": 0.11, "Vzz_axis": "at 48° to its shortest bond (to O)"}, "Sb4": {"isomer_shift_mm_per_s": -4.11, "quadrupole_coupling_mm_per_s": 17.82, "Vzz_1e21_V_per_m2": -40.6, "asymmetry": 0.32, "Vzz_axis": "at 37° to its shortest bond (to O)"}, "Sb5": {"isomer_shift_mm_per_s": -4.06, "quadrupole_coupling_mm_per_s": 18.26, "Vzz_1e21_V_per_m2": -41.7, "asymmetry": 0.38, "Vzz_axis": "at 37° to its shortest bond (to O)"}, "Sb6": {"isomer_shift_mm_per_s": -2.54, "quadrupole_coupling_mm_per_s": 16.4, "Vzz_1e21_V_per_m2": -37.4, "asymmetry": 0.13, "Vzz_axis": "at 49° to its shortest bond (to O)"}, "Sb7": {"isomer_shift_mm_per_s": -5.86, "quadrupole_coupling_mm_per_s": 16.07, "Vzz_1e21_V_per_m2": -36.6, "asymmetry": 0.53, "Vzz_axis": "at 30° to its shortest bond (to O)"}, "Sb8": {"isomer_shift_mm_per_s": -6.13, "quadrupole_coupling_mm_per_s": 16.13, "Vzz_1e21_V_per_m2": -36.8, "asymmetry": 0.58, "Vzz_axis": "at 34° to its shortest bond (to O)"}}, "mean_isomer_shift_mm_per_s": -4.29}, "ground_state": {"method": "r²SCAN+rVV10", "program": "dft", "energy_above_hull_meV_per_atom": 38, "magnetic_order": "none"}, "notes_on_the_results": {"notes": ["By Löwdin's projections, Sb1's valence shell holds 1.70 s and 1.85 p electrons, of which the p orbital along the axis of Vzz holds 0.85 electrons, and the two across it 0.50 each on average; Sb2's valence shell holds 1.72 s and 1.80 p electrons, of which the p orbital along the axis of Vzz holds 0.82 electrons, and the two across it 0.49 each on average; Sb5's valence shell holds 1.71 s and 1.85 p electrons, of which the p orbital along the axis of Vzz holds 0.86 electrons, and the two across it 0.50 each on average. These counts move charge from anions to cations, so they compare only between sites with like neighbours, and to about 0.03 electron. In our tests such counts followed large changes of a gradient, but not always those of about 10%. In a few test crystals an s electron was worth about −19 mm/s of shift, and a p electron +1.", "The remaining notes are on the crystal's structure and ground state.", "Another structure of this formula, one from the Materials Project in space group Pnma, whose strongest bonds, judged by their lengths, form chains, lies 9 meV per atom below the crystal."]}, "run_times": {"this_property": ["r²SCAN+rVV10 single point with electric field gradients (44 atoms, 60 k-points): 78 s on 16 vCPUs (Intel Xeon).", "r²SCAN+rVV10 single point (44 atoms, 60 k-points): 1.9 min on 16 vCPUs (Intel Xeon).", "Together these used 50 vCPU-minutes."]}}